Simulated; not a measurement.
{"formula": "BaPtGe", "space_group": "P2_13", "property": "electron–phonon coupling and superconductivity", "method": {"name": "Harmonic phonons and their coupling to the electrons by linear response in PBEsol, with spin–orbit coupling, and then the isotropic Eliashberg equations, with an assumed μ* of 0.13, the conventional value (arXiv:cond-mat/9604124), which we take at the phonons' root mean square energy", "program": "dft", "known_error": "In our tests on 11 heavy superconductors it gave 0.4 to 3.4 times the measured transition temperatures, and typically 0.8 times."}, "notes": ["The mesh of phonons stands for a supercell 12 Å wide. The electrons' smearing of 0.4 eV, with which the phonons were calculated, can hide a weak charge-density wave. For the sums over the Fermi surface, the phonons and their coupling were interpolated onto a much denser mesh.", "With an eighth of the points on the mesh for the Fermi surface, λ comes out within 1%. The full mesh's density of states is within 3% of the converged one. The phonons' own mesh wasn't refined. At q = (0.5, 0, 0) and q = (0.5, 0.5, 0.5) in the reciprocal axes of the cell that is given, where a distortion would double the primitive cell, the phonons are merely interpolated, so an instability there could be missed.", "A transition temperature of zero means that none was found down to 0.1 K.", "It's in PBEsol since we don't run r²SCAN's linear response with spin–orbit coupling."], "caution": "Some of these results are doubtful; see the notes after them.", "values": {"electron_phonon_coupling_lambda": 0.2, "lambda_by_the_element_that_moves": {"Ba": 0.06, "Pt": 0.08, "Ge": 0.06}, "three_lowest_branches_share_of_lambda_percent": 16, "most_strongly_coupled_share_of_the_zone_that_gives_half_of_lambda_percent": 41, "superconducting_temperature_K": 0.0, "superconducting_temperature_at_other_mu_star_K": {"0.10": 0, "0.16": 0}, "superconducting_temperature_anisotropic_K": 0.0, "sommerfeld_coefficient_with_phonon_enhancement_mJ_per_K2_per_mol_of_formula_units": 1.9, "states_of_both_spins_at_fermi_level_per_eV_per_atom": 0.22, "plasma_energy_eV": 2.2, "root_mean_square_fermi_speed_1e6_m_per_s": 0.47, "coupling_weighted_logarithmic_mean_phonon_energy_meV": 11, "coupling_weighted_root_mean_square_phonon_energy_meV": 14, "lambda_times_mean_square_phonon_energy_meV2": 40, "phonon_energy_below_which_half_of_lambda_lies_meV": 11, "highest_phonon_energy_meV": 30}, "structure": {"cell": {"a": 6.79}, "sites": [["Ba", "4a", 0.1123, 0.1123, 0.1123], ["Pt", "4a", 0.8411, 0.8411, 0.8411], ["Ge", "4a", 0.4072, 0.4072, 0.4072]], "relaxed_in": "r²SCAN", "starting_structure": "a measured one from the Crystallography Open Database"}, "ground_state": {"method": "r²SCAN", "program": "dft", "energy_above_hull_meV_per_atom": 0, "magnetic_order": "none"}, "notes_on_the_results": {"notes": ["The values aren't for the structure given, but for the one to which it relaxes again in PBEsol without spin–orbit coupling, where its volume is 2.5% smaller."]}, "run_times": {"this_property": ["PBEsol single point, 2 runs (12 atoms): 6 s (32 k-points) and 18 s (432 k-points) on 4 vCPUs (AMD EPYC).", "PBEsol relaxation (12 atoms, 128 k-points, 5 steps): 18 s on 4 vCPUs (AMD EPYC).", "PBEsol+SOC DFPT electron–phonon coupling with its ground state, Boltzmann resistivity and Eliashberg equations (12 atoms, 108 k-points, 4-point q-mesh, 2,048-point fine k- and q-mesh): 80 min on 60 vCPUs (Intel Xeon).", "Together these used 80 vCPU-hours."]}}